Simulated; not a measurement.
{"formula": "Ra2ScOsO6", "space_group": "Fm-3m", "property": "electric field gradients and quadrupole couplings", "method": {"name": "r²SCAN", "program": "dft", "known_error": "In our tests on 74 crystals, none a known magnet or with a U, 83 quadrupole couplings lay typically 10% from the measured ones, but small ones can be far off, and in four salts with nearly degenerate d orbitals Fe's Mössbauer splittings were mostly 1.6 to 3 times too large."}, "notes": ["The gradients are for atoms at rest. Vzz is the tensor's principal value of largest size. A coupling is the size of eQVzz/h, for the isotope's tabulated quadrupole moment Q (Stone, IAEA, INDC(NDS)-0833, 2021).", "Spin–orbit coupling is left out, which can move the gradients at and beside Os. In our tests it moved some heavy elements' by next to nothing, and Bi's in Bi₂Se₃ by over half.", "We haven't compared a gradient at Ra with measurement, so the known error doesn't cover it.", "The gradients are those of the magnetic state, whose order, uneven filling of the orbitals or slight distortion can give a site a gradient or an asymmetry that the structure's symmetry forbids. Where it makes a site's atoms differ, the largest is given. An NQR line leaves out the hyperfine field of that order, which would split it.", "The remaining notes are on the crystal's structure and ground state.", "Nearly all the compounds of Ra from which the hull is built are copies of like elements' compounds, so a missing competing phase is likelier than usual.", "The magnetic orders were compared without spin–orbit coupling, which is strong on Os, and can change which is lowest.", "r²SCAN can choose the wrong magnetic order, or give one to a crystal that really has none."], "caution": "The crystal's structure or ground state is in some doubt; see the notes after the results.", "structure": {"cell": {"a": 8.257}, "sites": [["Ra", "8c", 0.25, 0.25, 0.25], ["Sc", "4a", 0, 0, 0], ["Os", "4b", 0.5, 0.5, 0.5], ["O", "24e", 0.2592, 0, 0]], "relaxed_in": "r²SCAN", "starting_structure": "a guess, made by putting other elements into another crystal's structure, with its cell estimated from like compounds, by learned potentials and a fit to DFT's volumes"}, "values": {"sites": {"Ra": {"Vzz_1e21_V_per_m2": 0.52, "asymmetry": 0.0}, "Sc": {"Vzz_1e21_V_per_m2": -0.26, "asymmetry": 0.0, "isotope": "45Sc", "quadrupole_coupling_size_MHz": 1.39, "highest_NQR_line_MHz": 0.298}, "Os": {"Vzz_1e21_V_per_m2": null}, "O": {"Vzz_1e21_V_per_m2": 7.0, "asymmetry": 0.03, "Vzz_axis": "along ⟨100⟩ (along its bonds to Os and Sc)", "isotope": "17O", "quadrupole_coupling_size_MHz": 4.33, "highest_NQR_line_MHz": 1.3}}}, "ground_state": {"method": "r²SCAN", "program": "dft", "energy_above_hull_meV_per_atom": 0, "magnetic_order": "antiferromagnetic"}, "notes_on_the_results": {"notes": ["In 10²¹ V/m², Vzz comes out as +0.18 (asymmetry 0.00) at Os. That isn't given as a value, since this run lacks the harder PAW data that we use for that element.", "Among the atoms of O, Vzz lies along 3 different directions.", "By Löwdin's projections, O's p orbital along the axis of Vzz holds 1.55 electrons, and the two across it 1.71 each on average. These counts move charge from anions to cations, so they compare only between sites with like neighbours, and to about 0.03 electron. In our tests an imbalance of under 0.2 electron followed the gradient poorly.", "The remaining notes are on the crystal's structure and ground state.", "Without a U, the gap in r²SCAN of a compound with moments on an open d shell can be several times too narrow."]}, "run_times": {"this_property": ["r²SCAN single point with electric field gradients (20 atoms, 150 k-points, spin-polarised): 13 s on 16 vCPUs (Intel Xeon).", "r²SCAN single point (20 atoms, 150 k-points, spin-polarised): 17 s on 16 vCPUs (Intel Xeon).", "Together these used 8.0 vCPU-minutes."]}}